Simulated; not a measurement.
{"formula": "PtCu6Au", "space_group": "P4/mmm", "property": "electric field gradients and quadrupole couplings", "method": {"name": "r²SCAN", "program": "dft", "known_error": "In our tests on 74 crystals, 83 quadrupole couplings of various elements lay typically 10% from the measured ones, and within 25% four times in five, though small ones can be far off."}, "notes": ["Spin–orbit coupling is left out, which can move the gradients at and beside Pt and Au. In our tests it moved some heavy elements' by next to nothing, and Bi's in Bi₂Se₃ by over half."], "caution": "Some of these results are doubtful; see the notes after them.", "values": {"sites": null}, "structure": {"cell": {"a": 3.714, "c": 7.39}, "sites": [["Pt", "1a", 0, 0, 0], ["Cu", "1c", 0.5, 0.5, 0], ["Cu", "1d", 0.5, 0.5, 0.5], ["Cu", "4i", 0, 0.5, 0.2456], ["Au", "1b", 0, 0, 0.5]], "relaxed_in": "r²SCAN", "starting_structure": "a calculated one from the Alexandria database"}, "ground_state": {"method": "r²SCAN", "program": "dft", "energy_above_hull_meV_per_atom": 0, "magnetic_order": "none"}, "notes_on_the_results": {"notes": ["The gradients are for atoms at rest. Vzz is the tensor's principal value of largest size, in 10²¹ V/m², and η its asymmetry. C_Q is the size of eQVzz/h, for ¹⁹⁷Au, which has spin 3/2 and Q = +547 mb (Stone, IAEA, INDC(NDS)-0833, 2021). A site's number counts its element's sites in the structure's order. None is given as a value, since a gradient at Au didn't settle.", "The gradient at Au didn't settle, since its Vzz of about −0.79 changes by 0.21 on a coarser mesh of k-points.", "Vzz at other sites: Pt −0.17, Cu1 +3.21, Cu2 +1.71, Cu3 +2.41.", "At another element's site that isn't called unsure, a coarser mesh of k-points may change the gradient by up to a quarter, or by 0.04 × 10²¹ V/m² where it is small."]}, "run_times": {"this_property": ["r²SCAN single point with electric field gradients (8 atoms, 3,872 k-points, 800 eV cutoff): 42 s on 16 vCPUs (AMD EPYC).", "r²SCAN single point with electric field gradients (8 atoms, 1,728 k-points, 800 eV cutoff): 82 s on 4 vCPUs (AMD EPYC).", "Together these used 17 vCPU-minutes."]}}